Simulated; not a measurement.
{"fragment": "CH3CHCH2", "formula": "C3H6", "covered_by": "Si*, 18 in the cell, or 15.4 a nm²", "face": "CoSi(100)", "about": "Part of a network of reactions for the thermal atomic layer deposition of CoSi on itself. The slab was cut from the crystal at rev-vdW-DF2's lattice (a = 4.419 Å), and is 7.5 Å thick, with its lowest 50% of atoms held and Co and Si outermost. In rev-vdW-DF2 it had the lowest surface energy, by only 1 to 3%, of 29 endings of 6 low-index faces that aren't polar, each in its smallest cell, at chemical potentials midway between those of the film's equilibria with its two neighbouring solids. In rev-vdW-DF2's tests of this slab with Cl, CO and an adatom, a finer k-mesh than the energies' moved an energy of adsorption by up to 0.008 eV (0.5%), a wider cell (where the site was the same) by 0.005 eV (0.3%), and more held layers by 0.01 eV (0.7%), where the percentages are of those energies' mean size. The clean slab has no moment in rev-vdW-DF2, but r²SCAN+rVV10 has a magnetic state that is 20 meV an atom lower, which isn't used.", "method": "Plane-wave PAW DFT in our DFT code. rev-vdW-DF2 made the structures and vibrations, from starts that learned potentials proposed, and r²SCAN+rVV10, optB88-vdW and RPBE are single points on those structures. optB88-vdW is close kin to rev-vdW-DF2, so their agreement shows little. RPBE has no dispersion, so it binds large fragments too weakly, to the slab and to each other. A star marks what is adsorbed. Energies are electronic, with no zero-point energy unless they say so. PET-MAD ran with D3 dispersion. The slab is Co48Si48, with its lowest 48 atoms held, in a cell of 1.17 nm² by 27.5 Å, with a dipole correction. Its k-mesh is 2×2 shifted for structures and 3×3 for energies, which are extrapolated from a Gaussian smearing of 0.2 eV. Each energy had a search for lower electronic states. rev-vdW-DF2's also tested for a magnet, and the other methods have spin only where it found one. In a bond or a structure the slab's atoms are marked (s) and the layer's (l), and z is from the slab's highest atom under the layer alone. Atoms count as bonded within 1.22 times the sum of their covalent radii plus 0.1 Å, and hollows of different stacking aren't told apart. Wavenumbers are with the slab held still, so by the reduced mass the stretch of a bond to one of its atoms is too low, by up to about half where that atom is much the lighter. The layer is held still too, so the stretch of a heavy atom's bond to one of its light atoms can be several times too low. The layer serves as the surface. Its atoms stay near their places in the lowest arrangement found in which all touch the slab, and none of the slab's moves by over about 1.8 Å. Each energy is taken against that layer alone. Whatever the equation names is added to the whole layer. Whether such a layer would form, or last at a process's temperature, isn't tested here.", "the_layer_alone_in_rev-vdW-DF2": {"copies_by_their_bonds": {"Si to 1 Co and 1 Si": 10, "Si to 1 Co and 2 Si": 2, "Si to 2 Co and 2 Si": 2, "Si to 2 Co and 3 Si": 2, "Si to 2 Co and 1 Si": 1, "Si to 1 Co": 1}, "contacts_of_bonding_length_between_copies": {"Si–Si": 27}}, "known_errors": ["Against 9 binding energies of H, O and small molecules on Ru, Rh and Ir, derived from measurements, the mean absolute error was 0.33 eV (29% of the mean size) in rev-vdW-DF2, 0.49 (43%) in r²SCAN+rVV10, 0.33 (29%) in optB88-vdW and 0.29 (25%) in RPBE. In rev-vdW-DF2, all of them were too strong. RPBE's error is mostly that of NH₃ and two alkanes, which it binds too weakly or not at all. In rev-vdW-DF2, 7 differences between them of over 0.2 eV (0.61 on average) were 25% off, and 100% had the right sign. So rev-vdW-DF2 missed our pass mark (0.2 eV and 25%, with differences under 50% off and 85% right in sign). Trends between faces are barely tested. No measured case had a halogen, a precursor or a large ligand, or was on Mo or a compound.", "That check is of clean faces. Among spectators only two values were checked, water's binding among O on Ru and CO's barrier to burning among O on Rh (with 0.44 of a layer, against the measured 0.5), and the mean absolute error was 0.18 eV (20% of the mean size) in rev-vdW-DF2, 0.33 (37%) in r²SCAN+rVV10, 0.18 (21%) in optB88-vdW and 0.27 (30%) in RPBE. These are too few for a pass.", "A lower arrangement may exist. A fragment that is no step's reactant has seldom had such a start.", "Of 161 random states and tops on covered faces, a search twice as long from another seed found one lower by over 0.1 eV for 29 (18%), by 1.12 eV at most, and only a higher one for 25. It found one for 1 of the 2 that had none.", "In 14 random cases with no spin in the narrower cells, VASP's r²SCAN+rVV10 gave the saddles' heights over their two ends within 0.008 eV of this program's on average (1.0% of their mean size), and 0.04 eV at worst."], "search": "The learned potential PET-MAD relaxed 112 starts, and then 64 changes to the lowest. Another learned potential relaxed the lowest again, with more starts. DFT relaxed 4 of the proposed structures.", "reaction": "CH3CHCH2(g) → CH3CHCH2*", "its_energy_eV": {"covered": {"rev-vdW-DF2": -1.74, "r²SCAN+rVV10": -1.89, "optB88-vdW": -1.74, "RPBE": -0.95, "range": "0.94 eV, 59% of their mean size (0.15 eV without RPBE)", "signs": "agree"}, "clean": {"rev-vdW-DF2": -1.32, "r²SCAN+rVV10": -1.47, "optB88-vdW": -1.29, "RPBE": -0.49}}, "rise_from_the_clean_face_eV": {"rev-vdW-DF2": -0.42, "r²SCAN+rVV10": -0.42, "optB88-vdW": -0.46, "RPBE": -0.47, "range": "0.05 eV, 11% of their mean size (0.04 eV without RPBE)", "signs": "agree"}, "in_rev-vdW-DF2": {"bonded": "C to 1 Si (×2)", "bonded_on_the_clean_face": "C to 1 Co (×2)", "bonds_to_the_slab_Å": {"C1–Si(l)": [1.91], "C4–Si(l)": [1.93]}, "own_bonds_Å": {"C1–H2": 1.11, "C1–H3": 1.1, "C1–C4": 1.54, "C4–H5": 1.11, "C4–C6": 1.53, "C6–H7": 1.1, "C6–H8": 1.1, "C6–H9": 1.1}, "bader_charge_e": -1.22, "bader_charges_e": {"C1": -0.65, "H2": 0.01, "H3": 0.01, "C4": -0.6, "H5": -0.0, "C6": 0.02, "H7": -0.0, "H8": -0.01, "H9": -0.0}, "work_function_eV": {"the_layer_alone": 4.58, "with_it": 4.3}, "structure_Å": "C1 0.00 0.00 3.80; H2 -0.93 0.52 4.10; H3 0.76 0.22 4.57; C4 -0.26 -1.51 3.67; H5 0.70 -2.04 3.75; C6 -1.22 -2.07 4.72; H7 -0.81 -1.90 5.73; H8 -2.20 -1.57 4.67; H9 -1.38 -3.15 4.59; Si(l) 0.49 0.73 2.10; Si(l) -0.87 -1.88 1.87"}, "doubts": ["Some of these results are doubtful; see the notes after them."], "notes_on_the_results": {"doubts": ["CH3CHCH2* moves an atom of the slab or the layer by 0.87 Å, so it doesn't simply lie on the face as that was cut."]}, "run_times": ["a search for a fragment's layers with the learned potential PET-MAD (120 atoms): 4,148 s on 16 vCPUs (AMD EPYC).", "anneals by molecular dynamics, and relaxations with a learned potential, and not DFT (114 atoms): 152 s on one shared H100.", "relaxations with a learned potential, and not DFT, 2 runs (114 to 123 atoms): 2 to 29 s each on one shared H100.", "rev-vdW-DF2 relaxation of a slab in our DFT code, 9 runs (114 to 123 atoms): 94 to 377 s each on 16 vCPUs (AMD EPYC, Intel Xeon).", "rev-vdW-DF2 single point on a slab in our DFT code, with a search for lower electronic states, 4 runs (114 to 123 atoms): 37 to 1,071 s each on 16 vCPUs (AMD EPYC, Intel Xeon).", "a search for a fragment's poses with the learned potential PET-MAD (123 atoms): 986 s on 16 vCPUs (AMD EPYC).", "r²SCAN+rVV10 single point on a slab in our DFT code, with a search for lower electronic states, 2 runs (114 to 123 atoms): 297 to 432 s each on 16 vCPUs (Intel Xeon).", "optB88-vdW single point on a slab in our DFT code, with a search for lower electronic states, 2 runs (114 to 123 atoms): 111 to 168 s each on 16 vCPUs (AMD EPYC, Intel Xeon).", "RPBE single point on a slab in our DFT code, with a search for lower electronic states, 2 runs (114 to 123 atoms): 49 to 71 s each on 16 vCPUs (AMD EPYC, Intel Xeon).", "rev-vdW-DF2 force constants of an adsorbate by finite differences in our DFT code, 2 runs (123 atoms): 1,216 to 1,718 s each on 16 vCPUs (Intel Xeon)."]}